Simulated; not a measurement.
{"formula": "CaMg2Au", "space_group": "Cmcm", "property": "surface energy and work function", "of": {"face": "(1 0 0)", "termination": "CaMg2Au, with CaMg2Au at 2.17 Å beneath it as cut"}, "method": {"name": "r²SCAN on a slab", "program": "dft", "known_error": "In our r²SCAN tests, work functions were 0.2 eV too low on average and up to 0.7 (37 faces of 16 crystals), and five elements' mean surface energies within 21% of measurement; compounds' are untested."}, "notes": ["The surface stress is rough: in our test on one face of a metal, it went from 0.8 to 1.9 N/m with the mesh and the thickness.", "The cut breaks 18.2 Ca–Mg (3.50 to 3.51 Å), 9.1 Mg–Au (2.81 Å), 4.5 Ca–Au (3.13 Å) and 4.5 Mg–Mg (3.11 Å) bonds per nm², for the two new faces together.", "The slab is bare and stoichiometric. A learned potential (PET-OMat) chose its cut and starting positions, from which r²SCAN relaxed it. A reconstruction may have been missed, and no other thickness was tried.", "The values leave out spin–orbit coupling."], "values": {"surface_energy_J_per_m2": 0.87, "work_function_eV": 3.33, "tensile_surface_stress_averaged_over_directions_N_per_m": 0.6, "outer_atoms_move_out_from_slab_middle_A": {"Ca": -0.09, "Mg": -0.04, "Au": -0.19}}, "structure": {"cell": {"a": 4.343, "b": 10.653, "c": 8.259}, "sites": [["Ca", "4c", 0, 0.0566, 0.25], ["Mg", "8f", 0, 0.345, 0.0571], ["Au", "4c", 0, 0.7687, 0.25]], "relaxed_in": "r²SCAN", "starting_structure": "a calculated one from the Materials Cloud three-dimensional crystals database, as copied in the data set Massive Atomic Diversity", "slab": {"atoms": 40, "thickness_A": 10.9, "surface_cell": {"a": 8.26, "b": 10.65, "gamma": 90.0}}}, "ground_state": {"method": "r²SCAN", "program": "dft", "energy_above_hull_meV_per_atom": 0, "magnetic_order": "none"}, "run_times": {"this_property": ["The learned potential PET-OMat, first guess at the structure, which DFT may not use (8 atoms): 8 s on 4 vCPUs (AMD EPYC).", "The learned potential PET-OMat, screening and relaxations of candidate slabs, 3 runs (at most 112 atoms): from 20 s (1 face) to 2.4 min (13 faces) on 16 vCPUs, summing to 3.2 min.", "r²SCAN relaxation in a fixed cell, 3 runs (cell with vacuum): from 17 s (16 atoms, 81 k-points, 3 steps) to 60 s (40 atoms, 20 k-points, 4 steps) on 16 vCPUs (AMD EPYC), summing to 1.8 min.", "r²SCAN single point, 6 runs: from 12 s (8 atoms, 1,183 k-points) to 67 s (40 atoms, 42 k-points, cell with vacuum) on 16 vCPUs (AMD EPYC), summing to 2.6 min.", "Together these used 2.0 vCPU-hours.", "These runs were for 3 cuts of its faces together."]}}